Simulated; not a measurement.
{"material": "amorphous SiO₂/largely crystalline HfO₂ with an oxide layer of 50% Mg and 50% Sr, at 10.9×10¹⁴ cations/cm²", "family": "thinner and thicker dipole layers between amorphous silica and largely crystalline hafnia", "design": {"dopant": "Mg", "codopant": "Sr", "share": 50, "cations": 12}, "added_cations_1e14_per_cm2": {"Mg": 5.44, "Sr": 5.44}, "method": "Learned potentials made this structure. NEP89 quenched the two films, and PET-MAD relaxed them, and then, with every mass set to 25 u, melted the middle of the stack at 5000 K, held it at 3200 K for 4.5 ps, cooled it to 1400 K in 9 ps and then to 100 K, and relaxed it. r²SCAN at 500 eV (PAW, Γ point, dipole correction) then relaxed it for up to 12 steps, towards 0.12 eV/Å. Atoms tagged 0 stayed where the potentials put them, and those tagged 2 moved as one body. The undoped stacks' and crystalline oxides' values were calculated beforehand in the DFT code, with the same PAW files. A threshold shift is the vacuum step of a blank, which is the same stack with a layer of HfO₂, less this stack's. The blank's layer has as many cations as this one. What HSE06 adds to the blank is taken from a blank with eight. No cell was tested for whether bonds still join the silica to the hafnia.", "check_against_measurements": "At this dose the method failed its check. With La, Al and Y, mean shifts from the blank were 0.37 V off, where predicting no shift gives 0.29, though the three came out in the measured order. From the stack with no layer, which wasn't the check's zero, they were 0.20 V off. The measured values were interpolated or scaled from other doses, and the other elements and quantities are unchecked at this one. Measured with Mg alone, in other stacks: −0.2 V (Ritzenthaler et al., ICICDT 2015) and −0.5 V (Sato et al., VLSI Symposium 2008), both at unknown doses. Measured with Sr alone, in other stacks: the most negative of five caps of unknown dose (Kirsch et al., Applied Physics Letters, 2008), whose shifts were 0.25 to 0.6 V in size (Sivasubramani et al., VLSI Symposium 2007).", "limits": "There is no silicon channel, gate metal or fixed charge, and the layer was put at the interface by hand. The potentials have no explicit long-range electrostatics. PET-MAD's energies favour large dipoles more than r²SCAN's do, so it probably exaggerates differences between layers. The slab's free faces can set its gap. The melt's height is fixed by an assumed volume for each oxide, which the added thickness mostly repeats.", "note": "This is one small glass. Its step scatters from glass to glass by 0.6 to 1.2 V, depending on the layer, so only the mean of many is a prediction. A state's shares are as the DFT code divides it among the atoms, and another division would give other shares.", "zero_of_the_shifts": "The blank only adds HfO₂ to HfO₂, which should shift nothing, yet its vacuum step lies 0.41 ± 0.05 V from that of the stack with no layer, for an unknown cause. So the zero of these shifts is unsure by about that much, and those from the blank were mostly more negative than the measured ones.", "threshold_shift_of_all_cells_V": {"mean": -1.234, "standard_error": 0.091, "cells": 128, "mean_from_the_stack_with_no_layer": -0.824}, "r2SCAN": {"vacuum_step_hafnia_less_silica_eV": -1.651, "slab_gap_eV": 4.124, "highest_filled_state_shares": {"O": 0.95, "Si": 0.03, "Hf": 0.0, "Mg": 0.01, "Sr": 0.01}, "lowest_empty_state_shares": {"O": 0.4, "Si": 0.0, "Hf": 0.6, "Mg": 0.0, "Sr": 0.0}, "threshold_shift_V": 0.506, "largest_force_left_eV_per_angstrom": 0.239, "dopants": {"Mg": {"effective_coordination_number": 4.09, "oxygen_bond_angstrom": 1.991, "share_of_its_oxygens_on_Si": 0.48, "share_of_its_oxygens_on_Hf": 0.52}, "Sr": {"effective_coordination_number": 5.87, "oxygen_bond_angstrom": 2.579, "share_of_its_oxygens_on_Si": 0.61, "share_of_its_oxygens_on_Hf": 0.39}}, "Si_O_Si_bridges": 41, "oxygens_on_one_Si": 14, "O_O_bonds": 0}, "structure_from_the_learned_potentials": {"cell_angstrom": [10.5, 10.5, 29.0], "elements": "O Si Si O O Si Si O O Si O O Si O O O O O Si O O O O O O O O O Si O O Si O O O Si Si O O O Si O O O Si O O Si O O Si Si Si O Si O O O O Si O O Si Si Si O Si Si O O O O O O Hf O Hf Hf O O O O Hf Hf O Hf O O O O O O Hf Hf O O Hf Hf O O Hf O O Hf Hf O O O O Hf Hf O O Hf O O Hf O O O O O Hf O O Hf O Hf O Hf O O O O Hf O O O Hf O O O O Hf Mg Mg Sr Sr O O O O O Sr O Mg Sr O O O O O Sr Mg O Mg Sr Mg", "tags": "011101000001011010001111010101010000000011110111101000111001010111011001112211222121221112221211221122122221111211211122121212111222221211221121111111111111111111111111", "positions_angstrom": [[0.079, 10.281, 7.426], [7.311, 2.922, 11.702], [5.038, 6.06, 13.115], [1.171, 3.856, 9.652], [1.404, 2.57, 7.222], [6.468, 3.469, 8.864], [5.028, 10.358, 6.79], [2.867, 2.865, 5.112], [10.083, 4.404, 7.445], [9.795, 4.608, 5.834], [2.537, 8.238, 8.194], [7.561, 3.07, 10.022], [1.362, 2.436, 5.6], [3.704, 6.942, 13.249], [6.936, 9.578, 10.549], [9.0, 10.304, 5.266], [4.904, 4.662, 13.868], [5.268, 10.115, 8.369], [1.043, 3.939, 8.022], [8.203, 4.44, 5.483], [8.809, 9.022, 8.878], [6.394, 6.857, 13.624], [0.911, 0.27, 11.906], [0.938, 8.967, 9.933], [4.459, 1.349, 6.486], [7.86, 7.047, 10.464], [0.972, 0.906, 5.21], [5.458, 6.058, 11.452], [0.024, 10.211, 5.788], [1.924, 2.303, 13.396], [4.045, 9.175, 6.257], [4.364, 2.667, 10.91], [6.815, 3.069, 7.266], [0.403, 8.743, 5.267], [2.076, 5.134, 7.627], [9.358, 0.05, 8.478], [3.682, 5.298, 7.849], [0.218, 3.483, 5.073], [10.279, 6.094, 5.384], [7.656, 1.917, 5.147], [6.307, 6.398, 10.121], [5.994, 9.417, 14.671], [7.913, 1.555, 12.284], [3.458, 1.384, 11.368], [0.621, 7.326, 6.007], [3.544, 5.499, 9.48], [7.936, 4.238, 12.372], [5.517, 9.281, 9.725], [5.597, 7.664, 9.37], [2.228, 7.192, 5.796], [6.849, 8.045, 14.668], [4.264, 2.882, 5.958], [7.805, 0.562, 6.012], [8.265, 0.832, 7.557], [0.542, 9.195, 11.496], [5.073, 2.754, 9.415], [6.407, 5.136, 9.078], [6.435, 10.212, 6.007], [4.238, 3.925, 7.215], [2.265, 4.86, 10.497], [4.31, 6.599, 7.095], [1.155, 6.445, 9.771], [3.308, 7.849, 6.805], [2.347, 1.0, 12.59], [1.129, 7.745, 8.851], [9.701, 0.911, 9.735], [7.058, 3.302, 5.695], [8.264, 8.669, 10.344], [3.374, 3.866, 11.214], [5.545, 3.432, 5.078], [0.199, 7.421, 7.591], [5.67, 2.653, 11.897], [1.861, 7.178, 19.564], [4.538, 5.051, 18.068], [4.334, 3.65, 22.401], [0.453, 3.653, 23.875], [5.809, 9.053, 19.811], [0.368, 5.598, 16.216], [5.75, 5.405, 21.918], [3.22, 5.4, 22.113], [2.894, 0.149, 23.924], [1.494, 5.054, 14.685], [6.998, 1.899, 23.501], [0.851, 5.378, 19.719], [8.472, 5.4, 22.113], [6.999, 8.899, 23.502], [1.777, 1.77, 18.036], [1.979, 10.257, 19.641], [9.36, 9.156, 11.485], [8.144, 7.148, 23.925], [5.703, 3.653, 23.873], [5.747, 1.903, 21.916], [3.11, 3.575, 17.889], [1.749, 8.898, 23.503], [4.501, 3.638, 20.346], [9.888, 3.629, 20.31], [1.749, 5.399, 23.504], [4.336, 7.15, 22.402], [10.106, 8.917, 18.1], [9.785, 7.142, 20.24], [1.749, 1.899, 23.501], [0.453, 0.153, 23.875], [4.544, 0.149, 20.297], [9.586, 3.65, 22.401], [9.585, 7.152, 22.402], [0.452, 7.154, 23.877], [0.498, 1.904, 21.918], [9.515, 1.901, 18.325], [9.912, 0.111, 20.254], [9.713, 8.853, 15.724], [5.693, 5.21, 19.659], [3.221, 8.899, 22.113], [9.936, 5.327, 18.331], [8.724, 7.05, 18.402], [8.144, 0.149, 23.924], [1.829, 5.272, 17.641], [8.686, 0.034, 18.538], [1.858, 3.645, 19.705], [2.894, 7.147, 23.926], [3.22, 1.902, 22.112], [7.579, 8.619, 19.013], [8.471, 8.901, 22.113], [3.233, 0.236, 18.183], [2.895, 3.649, 23.927], [6.912, 3.427, 19.454], [9.585, 0.151, 22.4], [4.464, 1.909, 18.171], [5.642, 1.976, 19.81], [6.978, 0.487, 19.435], [4.334, 0.151, 22.4], [5.702, 0.154, 23.874], [0.5, 5.404, 21.919], [8.471, 1.901, 22.111], [5.702, 7.153, 23.877], [0.707, 8.776, 19.836], [0.499, 8.903, 21.917], [9.248, 6.908, 16.47], [2.946, 3.157, 16.043], [7.0, 5.399, 23.503], [5.75, 8.903, 21.918], [4.967, 7.186, 20.096], [7.322, 5.744, 18.645], [8.145, 3.649, 23.926], [0.561, 1.982, 19.709], [1.732, 6.598, 13.574], [8.663, 3.816, 18.751], [3.216, 7.625, 11.027], [9.732, 5.191, 10.975], [3.057, 10.352, 13.451], [8.191, 10.054, 16.66], [8.406, 8.345, 14.291], [2.73, 9.66, 16.673], [9.574, 4.134, 15.849], [5.507, 0.149, 12.749], [6.609, 7.452, 16.161], [6.296, 9.382, 16.67], [3.468, 7.226, 17.567], [1.581, 5.387, 11.862], [1.2, 8.162, 12.467], [0.972, 7.631, 15.322], [0.272, 10.327, 15.028], [4.916, 9.33, 18.046], [7.491, 4.98, 14.994], [2.998, 3.855, 14.223], [4.454, 9.536, 10.842], [9.49, 0.859, 11.577], [0.644, 2.142, 15.693], [2.02, 9.424, 14.88]]}, "structure_after_r2SCAN": {"cell_angstrom": [10.5, 10.5, 29.0], "elements": "O Si Si O O Si Si O O Si O O Si O O O O O Si O O O O O O O O O Si O O Si O O O Si Si O O O Si O O O Si O O Si O O Si Si Si O Si O O O O Si O O Si Si Si O Si Si O O O O O O Hf O Hf Hf O O O O Hf Hf O Hf O O O O O O Hf Hf O O Hf Hf O O Hf O O Hf Hf O O O O Hf Hf O O Hf O O Hf O O O O O Hf O O Hf O Hf O Hf O O O O Hf O O O Hf O O O O Hf Mg Mg Sr Sr O O O O O Sr O Mg Sr O O O O O Sr Mg O Mg Sr Mg", "tags": "011101000001011010001111010101010000000011110111101000111001010111011001112211222121221112221211221122122221111211211122121212111222221211221121111111111111111111111111", "positions_angstrom": [[0.079, 10.281, 7.426], [7.527, 2.863, 11.591], [5.329, 6.085, 12.995], [1.321, 3.784, 9.644], [1.404, 2.57, 7.222], [6.554, 3.413, 8.849], [5.028, 10.358, 6.79], [2.867, 2.865, 5.112], [10.083, 4.404, 7.445], [9.795, 4.608, 5.834], [2.537, 8.238, 8.194], [7.633, 2.867, 9.918], [1.362, 2.436, 5.6], [4.055, 7.074, 13.248], [7.014, 9.582, 10.494], [9.0, 10.304, 5.266], [5.091, 4.709, 13.745], [5.268, 10.115, 8.369], [1.043, 3.939, 8.022], [8.203, 4.44, 5.483], [8.859, 9.012, 8.849], [6.78, 6.784, 13.33], [1.11, 0.112, 11.959], [1.031, 9.002, 9.945], [4.459, 1.349, 6.486], [7.954, 7.058, 10.452], [0.972, 0.906, 5.21], [5.538, 6.043, 11.323], [0.024, 10.211, 5.788], [2.201, 2.114, 13.301], [4.045, 9.175, 6.257], [4.563, 2.494, 10.863], [6.815, 3.069, 7.266], [0.403, 8.743, 5.267], [2.076, 5.134, 7.627], [9.358, 0.05, 8.478], [3.682, 5.298, 7.849], [0.218, 3.483, 5.073], [10.279, 6.094, 5.384], [7.656, 1.917, 5.147], [6.46, 6.368, 10.036], [6.809, 9.309, 14.4], [8.172, 1.547, 12.272], [3.668, 1.193, 11.276], [0.621, 7.326, 6.007], [3.595, 5.394, 9.489], [8.14, 4.231, 12.116], [5.598, 9.212, 9.667], [5.77, 7.625, 9.239], [2.228, 7.192, 5.796], [7.43, 7.816, 14.374], [4.264, 2.882, 5.958], [7.805, 0.562, 6.012], [8.265, 0.832, 7.557], [0.625, 9.079, 11.511], [5.146, 2.695, 9.356], [6.529, 5.072, 9.057], [6.435, 10.212, 6.007], [4.238, 3.925, 7.215], [2.467, 4.623, 10.513], [4.31, 6.599, 7.095], [1.018, 6.507, 9.825], [3.308, 7.849, 6.805], [2.61, 0.792, 12.519], [1.105, 7.754, 8.863], [9.778, 0.882, 9.722], [7.058, 3.302, 5.695], [8.344, 8.671, 10.32], [3.548, 3.657, 11.257], [5.545, 3.432, 5.078], [0.199, 7.421, 7.591], [5.874, 2.51, 11.838], [2.86, 6.924, 19.287], [5.538, 4.742, 17.688], [5.376, 3.367, 22.161], [1.495, 3.37, 23.636], [6.728, 8.778, 19.586], [1.01, 5.293, 16.177], [6.792, 5.122, 21.678], [4.262, 5.117, 21.873], [3.936, -0.134, 23.684], [1.817, 4.75, 14.496], [8.04, 1.616, 23.262], [1.888, 5.08, 19.53], [9.514, 5.118, 21.874], [8.041, 8.616, 23.262], [2.774, 1.509, 17.761], [2.846, 10.165, 19.512], [9.445, 9.102, 11.477], [9.186, 6.866, 23.685], [6.745, 3.37, 23.633], [6.789, 1.62, 21.676], [4.003, 3.282, 17.519], [2.791, 8.615, 23.263], [5.524, 3.38, 20.099], [10.907, 3.291, 20.035], [2.791, 5.116, 23.264], [5.378, 6.868, 22.163], [10.998, 8.568, 17.922], [10.842, 6.926, 20.093], [2.791, 1.616, 23.262], [1.495, -0.13, 23.635], [5.488, -0.092, 20.034], [10.628, 3.367, 22.162], [10.627, 6.869, 22.162], [1.494, 6.872, 23.638], [1.54, 1.621, 21.678], [10.565, 1.484, 18.058], [10.845, -0.199, 20.045], [10.365, 8.486, 15.508], [6.603, 4.966, 19.387], [4.263, 8.616, 21.874], [10.854, 5.155, 18.295], [9.678, 6.833, 18.38], [9.186, -0.134, 23.684], [2.685, 4.964, 17.377], [9.626, -0.298, 18.36], [2.885, 3.353, 19.441], [3.936, 6.864, 23.686], [4.262, 1.619, 21.872], [8.589, 8.365, 19.099], [9.513, 8.618, 21.873], [4.183, -0.018, 18.055], [3.937, 3.366, 23.687], [7.875, 3.205, 18.939], [10.627, -0.132, 22.16], [5.429, 1.649, 17.883], [6.643, 1.754, 19.52], [7.892, 0.233, 19.122], [5.376, -0.132, 22.161], [6.744, -0.128, 23.634], [1.542, 5.122, 21.679], [9.513, 1.618, 21.872], [6.744, 6.87, 23.637], [1.714, 8.514, 19.607], [1.541, 8.62, 21.678], [9.861, 6.592, 16.384], [3.708, 2.92, 15.692], [8.041, 5.116, 23.263], [6.792, 8.62, 21.679], [5.895, 6.896, 19.882], [8.101, 5.688, 18.314], [9.187, 3.366, 23.686], [1.592, 1.645, 19.481], [2.184, 6.444, 13.554], [9.761, 3.395, 18.282], [3.275, 7.498, 10.929], [9.952, 5.796, 11.662], [3.399, 10.198, 13.384], [8.95, 9.631, 16.541], [9.038, 7.853, 14.104], [3.564, 9.338, 16.615], [10.159, 3.78, 16.24], [5.816, 0.027, 12.64], [7.036, 7.273, 15.876], [7.037, 9.249, 16.363], [4.36, 6.963, 17.16], [1.972, 5.398, 11.822], [1.19, 7.942, 12.452], [1.648, 7.336, 15.308], [0.927, 10.026, 15.035], [5.818, 9.052, 17.838], [7.734, 4.958, 15.973], [3.388, 3.664, 13.902], [4.571, 9.36, 10.833], [9.794, 0.966, 11.553], [1.294, 1.842, 15.621], [2.69, 9.166, 14.886]]}, "run_times": ["melt and quench of 2 cells with the learned potential PET-MAD, 64 runs (168 atoms): 3,238 to 5,884 s each on 4 vCPUs (AMD EPYC, Intel Xeon).", "r²SCAN relaxation, 128 runs (168 atoms): 125 to 979 s each on 16 vCPUs (AMD EPYC, Intel Xeon).", "HSE06 single point, 4 runs (168 atoms): 448 to 914 s each on 16 vCPUs (AMD EPYC, Intel Xeon)."]}